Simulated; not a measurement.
{"formula": "Ti3Al5", "space_group": "I4/mmm", "property": "electric field gradients and quadrupole couplings", "method": {"name": "r²SCAN", "program": "dft", "known_error": "In our tests on 74 crystals, 83 quadrupole couplings of various elements lay typically 10% from the measured ones, and within 25% four times in five, though small ones can be far off."}, "notes": ["The gradients are for atoms at rest. Vzz is the tensor's principal value of largest size. A coupling is the size of eQVzz/h, for the isotope's tabulated quadrupole moment Q (Stone, IAEA, INDC(NDS)-0833, 2021). A site's number counts its element's sites in the structure's order."], "caution": "Some of these results are doubtful; see the notes after them.", "structure": {"cell": {"a": 3.928, "c": 16.369}, "sites": [["Ti", "2a", 0, 0, 0], ["Ti", "4e", 0, 0, 0.2432], ["Al", "2b", 0, 0, 0.5], ["Al", "8g", 0, 0.5, 0.1257]], "relaxed_in": "r²SCAN", "starting_structure": "a calculated one from the Alexandria database"}, "values": {"sites": {"Ti1": {"Vzz_1e21_V_per_m2": -0.41, "asymmetry": 0.0, "isotope": "49Ti", "quadrupole_coupling_size_MHz": 2.43, "highest_NQR_line_MHz": 0.52}, "Ti2": {"Vzz_1e21_V_per_m2": 2.39, "asymmetry": 0.0, "isotope": "49Ti", "quadrupole_coupling_size_MHz": 14.3, "highest_NQR_line_MHz": 3.06}, "Al1": {"Vzz_1e21_V_per_m2": 2.5, "asymmetry": 0.0, "Vzz_axis": "along c", "isotope": "27Al", "quadrupole_coupling_size_MHz": 8.85, "highest_NQR_line_MHz": 2.66}, "Al2": {"Vzz_1e21_V_per_m2": 1.59, "asymmetry": 0.84, "Vzz_axis": "at right angles to c", "isotope": "27Al", "quadrupole_coupling_size_MHz": 5.65, "highest_NQR_line_MHz": 1.53}}}, "ground_state": {"method": "r²SCAN", "program": "dft", "energy_above_hull_meV_per_atom": 8, "magnetic_order": "none"}, "notes_on_the_results": {"notes": ["By Löwdin's projections, Al1's p orbital along the axis of Vzz holds 0.62 electrons, and the two across it 0.80 each on average; Al2's p orbital along the axis of Vzz holds 0.71 electrons, and the two across it 0.84 each on average. These counts move charge from anions to cations, so they compare only between sites with like neighbours, and to about 0.03 electron. In our tests an imbalance of under 0.2 electron followed the gradient poorly.", "At Ti1 and Ti2, a coarser mesh of k-points may change the gradient by up to a quarter, or by 0.04 × 10²¹ V/m² where it is small.", "Where the asymmetry is near 1, Vzz's sign and axis say little."]}, "run_times": {"this_property": ["r²SCAN single point with electric field gradients (8 atoms, 3,087 k-points): 7 s on 16 vCPUs (AMD EPYC).", "r²SCAN single point with electric field gradients (8 atoms, 1,600 k-points): 15 s on 4 vCPUs (AMD EPYC).", "r²SCAN single point (8 atoms, 675 k-points): 12 s on 4 vCPUs (AMD EPYC).", "Together these used 3.7 vCPU-minutes."]}}